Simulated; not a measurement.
{"material": "amorphous SiO₂/largely crystalline HfO₂ with an oxide layer of 75% Ti and 25% Hg", "family": "dipole layers between amorphous silica and largely crystalline hafnia", "design": {"dopant": "Ti", "codopant": "Hg", "share": 25}, "added_cations_1e14_per_cm2": {"Hg": 1.81, "Ti": 5.44}, "method": "Learned potentials made this structure. NEP89 quenched the two films, and PET-MAD relaxed them, and then, with every mass set to 25 u, melted the middle of the stack at 5000 K, held it at 3200 K for 4.5 ps, cooled it to 1400 K in 9 ps and then to 100 K, and relaxed it. r²SCAN at 500 eV (PAW, Γ point, dipole correction) then relaxed it for up to 12 steps, towards 0.12 eV/Å. Atoms tagged 0 stayed where the potentials put them, and those tagged 2 moved as one body. The undoped stacks' and crystalline oxides' values were calculated beforehand in the DFT code, with the same PAW files. A threshold shift is the vacuum step of a blank, which is the same stack with a layer of HfO₂, less this stack's.", "check_against_measurements": "This method missed its check: for six elements, differences between mean shifts were 0.32 V off, where 0.25 was allowed and predicting no change gives 0.44. That supports a large change's direction, and not its size. The other quantities are unchecked. No measured shift was compared for Hg. Measured with Ti alone, in other stacks: about +0.25 V for 1 nm of its oxide (Maeng et al., Applied Physics Letters 96, 082905, 2010).", "limits": "There is no silicon channel, gate metal or fixed charge, and the layer was put at the interface by hand. The potentials have no explicit long-range electrostatics. PET-MAD's energies favour large dipoles more than r²SCAN's do, so it probably exaggerates differences between layers. The slab's free faces can set its gap. The melt's height is fixed by an assumed volume for each oxide, which the added thickness mostly repeats.", "note": "This is one small glass. Its step scatters from glass to glass by 0.6 to 1.2 V, depending on the layer, so only the mean of many is a prediction. A state's shares are as the DFT code divides it among the atoms, and another division would give other shares.", "zero_of_the_shifts": "The blank only adds HfO₂ to HfO₂, which should shift nothing, yet its vacuum step lies 0.26 ± 0.05 V from that of the stack with no layer, for an unknown cause. So the zero of these shifts is unsure by about that much, and those from the blank were mostly more negative than the measured ones.", "threshold_shift_of_all_cells_V": {"mean": -0.39, "standard_error": 0.068, "cells": 112, "mean_from_the_stack_with_no_layer": -0.12}, "r2SCAN": {"vacuum_step_hafnia_less_silica_eV": 0.4, "slab_gap_eV": 0.462, "highest_filled_state_shares": {"O": 0.95, "Si": 0.0, "Hf": 0.04, "Hg": 0.0, "Ti": 0.0}, "lowest_empty_state_shares": {"O": 0.45, "Si": 0.04, "Hf": 0.0, "Hg": 0.49, "Ti": 0.02}, "threshold_shift_V": -1.861, "largest_force_left_eV_per_angstrom": 0.381, "dopants": {"Hg": {"effective_coordination_number": 3.78, "oxygen_bond_angstrom": 2.272, "share_of_its_oxygens_on_Si": 0.25, "share_of_its_oxygens_on_Hf": 0.75}, "Ti": {"effective_coordination_number": 4.38, "oxygen_bond_angstrom": 1.876, "share_of_its_oxygens_on_Si": 0.28, "share_of_its_oxygens_on_Hf": 0.8}}, "Si_O_Si_bridges": 41, "oxygens_on_one_Si": 14, "O_O_bonds": 0}, "structure_from_the_learned_potentials": {"cell_angstrom": [10.5, 10.5, 29.0], "elements": "O Si O O O O O O O O O O O Si Si Si O O Si Si O O O O Si Si O Si Si O Si O Si O O O O Si O Si Si O O O Si O O O O O Si O O O O O O O Si O Si O Si O O Si Si Si Si O O O Hf O O Hf Hf O O O O O O O O O O O O Hf O O O Hf O Hf O O O O O O Hf O Hf O O Hf Hf Hf O O Hf O O O Hf Hf O O O O Hf O Hf Hf O Hf O Hf O Hf O O Hf Hf O O O Hf O O O Hf O Hg Ti Hg O O O Ti O Ti O O Ti O O O O O O Ti O Ti", "tags": "0110011100010000110011011111000110010011100000101001011000011110001100111112112222211121222111121121222111221121222211221121212211222112221112121111111111111111111111", "positions_angstrom": [[9.02, 7.674, 6.116], [8.708, 8.74, 12.304], [3.282, 7.421, 10.532], [6.569, 7.898, 8.726], [5.704, 0.952, 7.768], [10.274, 4.172, 15.62], [7.993, 5.82, 15.452], [2.42, 1.945, 9.492], [7.184, 9.766, 6.178], [5.627, 4.313, 5.55], [6.888, 3.154, 7.435], [1.281, 3.531, 11.409], [9.786, 10.264, 6.076], [10.114, 6.482, 6.454], [3.222, 9.884, 6.396], [6.782, 3.162, 5.807], [9.011, 7.538, 13.337], [1.164, 5.801, 13.94], [4.653, 4.762, 6.816], [9.652, 3.538, 6.091], [5.629, 6.011, 10.398], [1.003, 6.104, 10.791], [3.261, 10.345, 7.948], [5.815, 2.647, 9.802], [5.476, 5.524, 11.945], [2.346, 6.272, 9.865], [2.258, 9.907, 10.303], [9.128, 3.223, 16.345], [9.175, 4.836, 8.713], [6.327, 1.685, 5.316], [5.993, 0.391, 6.244], [6.82, 10.093, 10.071], [5.074, 8.358, 15.976], [0.166, 2.249, 5.949], [3.303, 5.57, 6.391], [10.026, 9.71, 12.539], [5.41, 5.811, 7.782], [2.508, 6.942, 6.808], [4.801, 4.556, 17.677], [5.375, 2.631, 11.365], [7.706, 8.875, 9.44], [2.224, 7.022, 8.401], [3.272, 8.268, 6.316], [9.987, 6.098, 8.046], [8.67, 9.215, 6.607], [1.891, 0.118, 5.775], [8.561, 8.276, 10.702], [4.352, 3.371, 7.652], [5.903, 1.228, 11.974], [10.084, 5.055, 5.644], [0.534, 0.724, 6.478], [9.764, 4.296, 10.07], [1.067, 7.062, 6.097], [1.868, 4.676, 18.111], [5.965, 3.957, 12.05], [8.748, 9.251, 8.228], [8.274, 3.358, 5.235], [9.363, 3.619, 7.674], [5.638, 2.512, 8.241], [3.775, 2.776, 11.455], [6.132, 10.169, 11.56], [3.985, 5.767, 12.552], [0.192, 4.752, 11.317], [4.597, 10.316, 5.676], [0.81, 0.624, 8.108], [6.348, 6.304, 8.982], [2.576, 3.241, 10.481], [3.146, 8.868, 11.24], [2.168, 0.381, 8.998], [7.698, 5.417, 8.977], [7.238, 9.49, 12.559], [2.887, 4.706, 9.73], [3.158, 6.154, 17.849], [10.097, 7.075, 16.208], [7.175, 8.681, 20.164], [2.007, 0.855, 23.332], [2.044, 9.631, 19.138], [4.608, 7.5, 14.683], [3.756, 7.254, 23.764], [3.756, 10.061, 23.705], [7.255, 10.063, 23.713], [7.258, 2.004, 23.763], [3.757, 4.811, 23.71], [1.789, 8.266, 15.018], [7.158, 3.484, 20.131], [4.518, 7.742, 17.381], [8.997, 4.858, 21.756], [0.422, 9.005, 20.197], [9.006, 7.579, 21.949], [9.006, 0.857, 23.335], [5.505, 10.106, 21.751], [4.741, 1.828, 15.86], [6.67, 6.349, 18.666], [5.461, 8.067, 19.273], [4.254, 6.309, 19.602], [2.007, 6.106, 23.337], [1.876, 0.461, 14.171], [5.46, 4.914, 14.976], [8.996, 10.107, 21.751], [6.621, 7.814, 15.955], [7.255, 4.814, 23.718], [5.506, 4.858, 21.756], [5.508, 0.856, 23.336], [8.942, 3.761, 17.876], [5.588, 4.778, 19.52], [3.722, 8.85, 20.038], [3.757, 2.002, 23.763], [0.258, 3.442, 22.237], [9.729, 5.912, 14.263], [5.793, 3.45, 16.288], [2.004, 4.853, 21.754], [2.355, 8.537, 12.64], [3.759, 8.692, 22.234], [2.008, 2.327, 21.945], [5.507, 7.579, 21.951], [2.004, 10.102, 21.75], [2.851, 6.727, 13.917], [2.093, 2.938, 19.213], [0.255, 10.061, 23.702], [0.258, 7.254, 23.763], [5.619, 9.976, 18.393], [2.66, 1.024, 19.437], [0.257, 8.691, 22.233], [8.761, 0.738, 18.89], [7.257, 3.447, 22.24], [9.064, 9.12, 19.423], [7.258, 7.255, 23.765], [3.758, 3.443, 22.237], [0.249, 3.0, 20.038], [8.851, 2.591, 19.444], [0.259, 2.002, 23.762], [9.006, 6.108, 23.34], [5.509, 2.329, 21.951], [2.816, 5.671, 15.882], [8.235, 7.011, 17.299], [5.508, 6.107, 23.341], [9.007, 2.331, 21.949], [0.256, 4.812, 23.708], [4.77, 9.916, 15.802], [2.822, 1.096, 15.844], [7.669, 3.2, 15.679], [2.007, 7.576, 21.947], [3.915, 3.449, 20.057], [7.256, 8.696, 22.237], [6.201, 2.131, 17.907], [9.475, 1.382, 10.612], [1.711, 4.064, 16.053], [5.004, 1.085, 19.859], [0.048, 9.66, 17.869], [1.859, 7.696, 18.008], [9.786, 1.739, 16.425], [6.394, 6.359, 14.631], [8.182, 8.989, 17.528], [0.799, 8.403, 16.603], [9.287, 7.203, 18.906], [4.654, 9.454, 11.521], [0.924, 9.54, 13.816], [7.477, 0.383, 16.037], [6.541, 6.376, 12.828], [2.004, 2.426, 17.218], [2.357, 10.149, 17.124], [9.699, 4.881, 12.551], [10.218, 9.683, 15.359], [5.955, 0.549, 16.911], [2.458, 3.035, 14.916], [9.194, 0.024, 16.681]]}, "structure_after_r2SCAN": {"cell_angstrom": [10.5, 10.5, 29.0], "elements": "O Si O O O O O O O O O O O Si Si Si O O Si Si O O O O Si Si O Si Si O Si O Si O O O O Si O Si Si O O O Si O O O O O Si O O O O O O O Si O Si O Si O O Si Si Si Si O O O Hf O O Hf Hf O O O O O O O O O O O O Hf O O O Hf O Hf O O O O O O Hf O Hf O O Hf Hf Hf O O Hf O O O Hf Hf O O O O Hf O Hf Hf O Hf O Hf O Hf O O Hf Hf O O O Hf O O O Hf O Hg Ti Hg O O O Ti O Ti O O Ti O O O O O O Ti O Ti", "tags": "0110011100010000110011011111000110010011100000101001011000011110001100111112112222211121222111121121222111221121222211221121212211222112221112121111111111111111111111", "positions_angstrom": [[9.02, 7.674, 6.116], [8.805, 9.043, 12.185], [3.268, 7.47, 10.537], [6.569, 7.898, 8.726], [5.704, 0.952, 7.768], [10.502, 4.605, 15.516], [8.152, 6.242, 15.329], [2.398, 1.946, 9.539], [7.184, 9.766, 6.178], [5.627, 4.313, 5.55], [6.888, 3.154, 7.435], [1.228, 3.458, 11.428], [9.786, 10.264, 6.076], [10.114, 6.482, 6.454], [3.222, 9.884, 6.396], [6.782, 3.162, 5.807], [9.307, 7.928, 13.208], [1.284, 6.292, 13.67], [4.653, 4.762, 6.816], [9.652, 3.538, 6.091], [5.604, 6.012, 10.369], [0.999, 6.099, 10.758], [3.261, 10.345, 7.948], [5.768, 2.698, 9.802], [5.597, 5.625, 11.952], [2.354, 6.314, 9.869], [2.242, 9.954, 10.323], [9.381, 3.591, 16.205], [9.175, 4.836, 8.713], [6.327, 1.685, 5.316], [5.993, 0.391, 6.244], [6.826, 10.173, 10.017], [5.292, 8.8, 15.757], [0.166, 2.249, 5.949], [3.303, 5.57, 6.391], [10.099, 10.156, 12.329], [5.41, 5.811, 7.782], [2.508, 6.942, 6.808], [5.131, 5.05, 17.544], [5.396, 2.729, 11.381], [7.684, 8.926, 9.408], [2.224, 7.022, 8.401], [3.272, 8.268, 6.316], [9.987, 6.098, 8.046], [8.67, 9.215, 6.607], [1.891, 0.118, 5.775], [8.632, 8.451, 10.655], [4.352, 3.371, 7.652], [5.9, 1.314, 11.965], [10.084, 5.055, 5.644], [0.534, 0.724, 6.478], [9.759, 4.287, 10.086], [1.067, 7.062, 6.097], [2.157, 5.108, 18.011], [6.027, 4.033, 12.058], [8.748, 9.251, 8.228], [8.274, 3.358, 5.235], [9.363, 3.619, 7.674], [5.638, 2.512, 8.241], [3.78, 2.858, 11.496], [6.157, 10.276, 11.51], [4.127, 5.895, 12.56], [0.145, 4.826, 11.322], [4.597, 10.316, 5.676], [0.81, 0.624, 8.108], [6.348, 6.304, 8.982], [2.622, 3.261, 10.468], [3.198, 8.93, 11.23], [2.168, 0.381, 8.998], [7.698, 5.417, 8.977], [7.32, 9.69, 12.507], [2.852, 4.72, 9.761], [3.476, 6.56, 17.758], [10.321, 7.376, 15.996], [7.506, 9.228, 19.95], [2.359, 1.461, 23.144], [2.434, 10.182, 19.019], [4.839, 7.921, 14.455], [4.108, 7.86, 23.575], [4.108, 10.667, 23.516], [7.607, 10.669, 23.524], [7.61, 2.61, 23.574], [4.109, 5.418, 23.521], [2.102, 8.581, 15.113], [7.502, 3.988, 19.92], [4.742, 8.144, 17.139], [9.349, 5.464, 21.568], [0.756, 9.599, 20.0], [9.357, 8.186, 21.76], [9.358, 1.464, 23.146], [5.857, 10.712, 21.562], [4.954, 2.312, 15.636], [7.015, 6.86, 18.48], [5.791, 8.569, 19.069], [4.591, 6.837, 19.428], [2.359, 6.712, 23.148], [2.053, 0.706, 13.991], [5.632, 5.334, 14.86], [9.348, 10.713, 21.562], [6.853, 8.293, 15.728], [7.606, 5.42, 23.529], [5.858, 5.464, 21.567], [5.86, 1.463, 23.147], [9.268, 4.079, 17.743], [5.926, 5.284, 19.412], [4.103, 9.407, 19.847], [4.108, 2.608, 23.574], [0.609, 4.049, 22.048], [9.921, 6.241, 14.208], [6.038, 3.874, 16.193], [2.356, 5.46, 21.565], [2.452, 8.689, 12.636], [4.11, 9.298, 22.045], [2.359, 2.934, 21.756], [5.859, 8.185, 21.762], [2.356, 10.709, 21.561], [3.089, 6.915, 13.945], [2.47, 3.409, 19.152], [0.606, 10.668, 23.513], [0.609, 7.86, 23.574], [5.943, 10.312, 18.019], [3.127, 1.542, 19.295], [0.609, 9.297, 22.044], [9.098, 1.195, 18.609], [7.609, 4.054, 22.051], [9.404, 9.596, 19.245], [7.61, 7.862, 23.576], [4.109, 4.049, 22.048], [0.592, 3.442, 19.866], [9.206, 3.002, 19.366], [0.61, 2.609, 23.573], [9.357, 6.714, 23.151], [5.861, 2.936, 21.762], [3.02, 5.953, 15.752], [8.467, 7.48, 17.118], [5.86, 6.713, 23.152], [9.359, 2.937, 21.76], [0.607, 5.418, 23.519], [4.978, 10.355, 15.495], [3.072, 1.518, 15.673], [7.914, 3.64, 15.557], [2.358, 8.183, 21.758], [4.262, 4.055, 19.891], [7.608, 9.303, 22.048], [6.362, 2.5, 17.747], [10.751, 1.59, 12.069], [1.915, 4.381, 16.017], [5.48, 1.547, 19.69], [0.368, 10.135, 17.658], [2.163, 8.116, 17.939], [10.091, 2.136, 16.103], [6.576, 6.753, 14.482], [8.465, 9.45, 17.334], [0.952, 8.663, 16.688], [9.748, 7.735, 18.571], [4.708, 9.519, 11.442], [1.198, 9.671, 13.944], [7.738, 0.851, 15.816], [6.739, 6.535, 12.661], [2.392, 2.867, 17.112], [2.736, 10.662, 17.029], [9.763, 4.929, 12.614], [10.401, 9.977, 15.199], [6.169, 0.947, 16.635], [2.449, 3.347, 14.727], [9.408, 0.465, 16.54]]}, "run_times": ["melt and quench of 2 cells with the learned potential PET-MAD, 64 runs (166 atoms): 3,304 to 5,383 s each on 4 vCPUs (AMD EPYC, Intel Xeon).", "r²SCAN relaxation, 123 runs (166 atoms): 114 to 1,283 s each on 16 vCPUs (AMD EPYC, Intel Xeon).", "HSE06 single point, 4 runs (166 atoms): 434 to 530 s each on 16 vCPUs (AMD EPYC)."]}